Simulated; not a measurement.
{"formula": "Cu2TiSn", "space_group": "P4/mmm", "property": "optical response and colour of a metal", "method": {"name": "r²SCAN", "program": "dft", "known_error": "In our tests on 21 metals, its reflectance near 633 nm missed the measured one by 4 percentage points in the median, but by 19 to 28 in copper, TiN and AuAl₂, and in an earlier test by 38 in VN."}, "notes": ["The spectrum is that of independent particles, without local fields or spin–orbit coupling. The free electrons' damping isn't calculated, but taken as 0.1 eV. The transitions between bands are smeared by 0.1 eV, and their lifetimes, which would smooth peaks and dips, are left out.", "A reflectance is a flat surface's at normal incidence, and the colour is that of its mirror reflection in daylight. They and ε are means over polarisations. The film is free-standing and has that mean ε, and the sunlight is AM1.5G. The sphere is far smaller than the wavelength, and a value for a range is a mean over photon energy. The dip is the lowest clear local minimum from 390 to 750 nm, and its place is only rough.", "r²SCAN puts the filled d bands of Cu too high, so any transitions from them begin too low, in a true metal by some tenths of an eV. These are the figures of the magnetic order that is given, and can change much with that order. The plasma energy and colour can be far off if the moments are false.", "The lowest plasmon is taken as the first energy at which ε₁ rises through zero with an ε₂ under 2, or under 5 if that zero is sharp. The strongest peak of energy loss can lie far higher. Over 8 eV ε₁ often grazes zero, so the plasmon can be many eV wide, and another zero could have counted. Its energy hasn't been tested against measurement."], "caution": "The crystal's structure or ground state is in some doubt; see the notes after the results.", "values": {"unscreened_plasma_energy_of_free_electrons_eV": 2.86, "least_unscreened_plasma_energy_over_polarisations_eV": 2.79, "polarisation_of_plasmon_and_onset": "none, as they are those of the mean ε", "lowest_plasmon_eV": 15.25, "interband_onset_eV": null, "reflectance_percent": {"450 nm": 43, "550 nm": 39, "633 nm": 47, "650 nm": 49}, "permittivity_at_633_nm": {"ε1": 0.42, "ε2": 14}, "dip_in_reflectance": {"wavelength_nm": 540, "reflectance_percent": 39}, "interband_ε2": {"0.5 eV": 91, "0.75 eV": 55, "1 eV": 38, "1.25 eV": 23, "1.5 eV": 17, "2 eV": 13, "3 eV": 19, "5 eV": 9.9}, "colour_CIELAB": {"L*": 70, "a*": 7, "b*": -3, "C*": 7}, "sunlight_absorbed_by_an_opaque_piece_percent": 47, "daylight_through_a_10_nm_film_percent": 35, "width_of_hyperbolic_range_eV": 0.0, "absorption_of_a_small_sphere_in_water_um2_per_um3": {"400 to 700 nm": 13, "700 to 1350 nm": 6.6}, "mean_interband_ε2_from_800_to_2500_nm": 41}, "structure": {"cell": {"a": 3.959, "c": 3.923}, "sites": [["Cu", "2e", 0, 0.5, 0.5], ["Ti", "1a", 0, 0, 0], ["Sn", "1c", 0.5, 0.5, 0]], "relaxed_in": "r²SCAN", "starting_structure": "a calculated one from the Alexandria database"}, "ground_state": {"method": "r²SCAN", "program": "dft", "energy_above_hull_meV_per_atom": 64, "magnetic_order": "antiferromagnetic"}, "notes_on_the_results": {"notes": ["The free electrons' plasma energy is 2.86 eV (2.8 across c and 3.0 along c). The mean ε₁ first rises through zero at 0.30 eV, but with an ε₂ of 96 that is too damped to count as a plasmon. The lowest zero that is sharp, or has little loss, is the plasmon at 15.25 eV.", "Up to 8 eV, the mean ε₂ of the transitions between bands has local peaks of 93 at 0.5 eV, 19 at 3.0 eV and 17 at 3.8 eV. It is already over 1 at 0.3 eV, the lowest energy that is looked at, so no onset is given. A clear window, in which it stays under 1 just above the plasmon, is looked for only where the plasmon lies under 5 eV.", "At 633 nm, by axis, ε is 0.82 + 16i across c and −0.38 + 11i along c. Depending on the polarisation, it reflects 49% across c and 44% along c, a contrast of 5 points.", "Between 0.5 and 5 eV, a small sphere of it in water absorbs with its most prominent peak at 2.08 eV, where its cross-section for each volume is 16 μm² per μm³ and ε is 1.2 + 8.9i for the polarisation that absorbs most. By 5 eV that cross-section has risen further, to 53. The sphere's plasmon needs ε₁ near −3.5 and a small ε₂.", "From 1.45 eV to 2.00 eV, ε₁ is negative for one polarisation and positive for another, and that is the widest of several such stretches. But to count as hyperbolic it has to be larger in size than ε₂ in both, and no such range is 0.05 eV wide. Within that stretch it comes nearest at 1.64 eV, where ε is 3.1 + 20i across c and −3.3 + 13i along c.", "The remaining notes are on the crystal's structure and ground state.", "Only some starts reach its moments, and DFT often gives such a metal moments that the real one lacks, so this one's may not be real."]}, "run_times": {"this_property": ["r²SCAN single point with independent-particle optics (8 atoms, 12×12×12 k-mesh, 115 bands, k·p interpolation between the k-points, spin-polarised): 91 s on 16 vCPUs (AMD EPYC)."]}}